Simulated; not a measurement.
{"material": "Ti(0001) on Sr-ended SrSnO₃(010) (orthorhombic perovskite structure)", "family": "metal films on ceramics with which they would react", "design": {"metal": "Ti(0001)", "substrate": "SrSnO3(010):Sr"}, "interface": "Ti(0001) on Sr-ended SrSnO₃(010) (orthorhombic perovskite structure)", "metal_structure": "hcp", "model": "A clean film on a clean face, at 0 K. It is strained to a common cell with at least six of its atoms to a layer, and never to a smaller one or a multiple of that, even where the two lattices match, so it usually meets the face at many different sites. The work of adhesion is the work to part them, or twice the metal's surface energy if that is less. The contact angle follows from it by the Young–Dupré equation.", "method": "r²SCAN+rVV10 with PAW at 450 eV, in the DFT code. The learned potential PET-MAD searched for the face's reconstruction and the film's placing, and DFT relaxed the lowest that it found, with the ceramic's lower half held and the film's outer layers rigid. There is no dipole correction. Each material's crystal and surface energy, and an insulator's band edges, were calculated once beforehand, and aren't among this design's timed runs.", "check_against_measurements": {"summary": "This method failed its check. On 45 pairs that would react, changes in the work of adhesion were 1.3 J/m² from those of liquid drops, mostly read at second hand, where 0.45 was allowed and predicting none gives 0.94. Under half of the large changes had the right sign. The drops' works were divided by 0.78, for temperature. A real drop lies on the products of its reaction, while this film lies on the unreacted crystal. The angle was not scored, and the height and any barrier are unchecked.", "properties": {}}, "warnings": ["This face's ending names its highest atoms, or an ionic crystal's highest cation, which needn't make up its whole outer plane.", "A barrier below about 1 eV may be no barrier at all, since r²SCAN's Fermi level stops near its own conduction edge, which lies up to 0.8 eV below HSE06's."], "caution": "Some of these results are doubtful; see the notes after them.", "work_of_adhesion_J_per_m2": 1.62, "work_to_part_J_per_m2": 1.62, "work_to_part_before_sides_relax_J_per_m2": 2.7, "work_to_part_by_PET_MAD_J_per_m2": 1.66, "given_back_as_sides_relax_J_per_m2": {"film": 0.66, "ceramic": 0.42}, "contact_angle_degrees": 109, "metal_surface_energy_J_per_m2": 2.4, "ceramic_surface_energy_mean_of_both_faces_J_per_m2": 1.5, "first_layer_above_highest_ceramic_atom_angstrom": 2.35, "first_layer_to_nearest_ceramic_atom": {"Ti–Sr": {"least_angstrom": 3.16, "mean_angstrom": 3.3, "film_atoms": 13, "film_atoms_near_the_least": 12, "near_means_within_angstrom": 0.35}, "Ti–O": {"least_angstrom": 1.94, "mean_angstrom": 2.9, "film_atoms": 13, "film_atoms_near_the_least": 6, "near_means_within_angstrom": 0.35}, "Ti–Sn": {"least_angstrom": 4.06, "mean_angstrom": 4.76, "film_atoms": 13, "film_atoms_near_the_least": 6, "near_means_within_angstrom": 0.35}}, "in_the_top_angstrom_of_a_cell_of_the_bare_face": "2 O and 2 Sr", "area_angstrom2": 97.8, "film_principal_strains": [0.0654, -0.0494], "angle_as_laid_between_film_shortest_in_plane_bond_and_face_shortest_repeat_degrees": 8.1, "k_mesh": [3, 2, 1], "electron_barrier_with_HSE06_edges_eV": -0.32, "ceramic_HSE06_gap_on_its_mesh_eV": 3.64, "barrier_range_over_the_middle_atoms_eV": 1.15, "barrier_definition": "The bulk's HSE06 conduction edge, lined up on the electrostatic potential at the slab's middle atoms, less the slab's r²SCAN+rVV10 Fermi level. The range is the span of those atoms' line-ups. That span is between single sites of a thin, relaxed slab, and isn't the mean's error. In 173 test designs the innermost atoms alone moved the mean by at most about 0.25 eV.", "bulk_HSE06_and_r2SCAN_edges_seconds_on_16_CPUs": 79, "crystals": ["SrSnO₃ is indexed in Pnma, with a = 5.713 Å, b = 8.066 Å, c = 5.703 Å, as DFT relaxed it. It started from the Crystallography Open Database's entry 9014162, which PET-MAD relaxed first."], "structure_relaxed_by_PET_MAD": {"cell_angstrom": [[5.703, 5.713, 0.0], [-11.406, 5.713, 0.0], [0.0, 0.0, 34.908]], "elements": ["Sr", "Sr", "Sr", "Sr", "Sr", "Sr", "O", "O", "O", "O", "O", "O", "O", "O", "O", "O", "O", "O", "Sn", "Sn", "Sn", "Sn", "Sn", "Sn", "O", "O", "O", "O", "O", "O", "Sr", "Sr", "Sr", "Sr", "Sr", "Sr", "O", "O", "O", "O", "O", "O", "O", "O", "O", "O", "O", "O", "Sn", "Sn", "Sn", "Sn", "Sn", "Sn", "O", "O", "O", "O", "O", "O", "Sr", "Sr", "Sr", "Sr", "Sr", "Sr", "O", "O", "O", "O", "O", "O", "O", "O", "O", "O", "O", "O", "Sn", "Sn", "Sn", "Sn", "Sn", "Sn", "O", "O", "O", "O", "O", "O", "Sr", "Sr", "Sr", "Sr", "Sr", "Sr", "O", "O", "O", "O", "O", "O", "O", "O", "O", "O", "O", "O", "Sn", "Sn", "Sn", "Sn", "Sn", "Sn", "O", "O", "O", "O", "O", "O", "Ti", "Ti", "Ti", "Ti", "Ti", "Ti", "Ti", "Ti", "Ti", "Ti", "Ti", "Ti", "Ti", "Ti", "Ti", "Ti", "Ti", "Ti", "Ti", "Ti", "Ti", "Ti", "Ti", "Ti", "Ti", "Ti", "Ti", "Ti", "Ti", "Ti", "Ti", "Ti", "Ti", "Ti", "Ti", "Ti", "Ti", "Ti", "Ti", "Ti", "Ti", "Ti", "Ti", "Ti", "Ti", "Ti", "Ti", "Ti", "Ti", "Ti", "Ti", "Ti"], "positions_angstrom": [[-2.88, 5.608, 19.583], [-8.495, 5.797, 19.788], [2.82, 5.684, 19.703], [-0.064, 8.47, 19.764], [-5.676, 8.653, 19.595], [0.018, 2.836, 19.676], [-2.487, 2.796, 20.022], [-2.678, 8.133, 20.09], [-8.154, 8.742, 20.02], [5.351, 5.818, 20.042], [-0.384, 5.595, 19.997], [-5.895, 6.156, 20.074], [1.426, 7.1, 18.245], [-4.244, 7.115, 17.948], [-9.915, 7.143, 18.252], [-4.368, 4.21, 18.26], [-4.225, 10.044, 18.269], [1.398, 4.262, 18.166], [-2.885, 2.833, 17.881], [-2.844, 8.574, 17.916], [-8.542, 8.602, 17.858], [-5.711, 5.726, 17.913], [-5.662, 11.469, 17.882], [-0.01, 5.701, 17.858], [-1.52, 4.337, 17.665], [-7.149, 4.311, 18.152], [4.303, 4.322, 17.684], [-1.373, 1.482, 17.673], [-1.366, 7.198, 17.681], [-7.115, 7.17, 17.682], [2.877, 5.814, 15.757], [-2.876, 5.816, 15.768], [-8.516, 5.818, 15.758], [-0.025, 2.97, 15.759], [-5.734, 2.929, 15.775], [-5.674, 8.689, 15.758], [-3.239, 2.779, 15.883], [-3.091, 8.705, 15.903], [2.49, 2.814, 15.871], [-5.466, 5.511, 15.906], [-11.017, 5.672, 15.884], [0.36, 5.665, 15.868], [-1.266, 1.57, 14.148], [-1.278, 7.28, 14.146], [-6.952, 7.297, 14.159], [-1.594, 4.425, 14.159], [-7.31, 4.453, 14.07], [4.125, 4.432, 14.15], [-5.722, 5.691, 13.794], [-0.002, -0.011, 13.791], [-0.014, 5.695, 13.79], [-2.849, 2.838, 13.791], [-2.836, 8.57, 13.792], [2.866, 2.844, 13.792], [-4.465, 4.085, 13.605], [-4.482, 9.778, 13.609], [1.233, 4.076, 13.606], [1.612, 6.934, 13.601], [-4.087, 6.937, 13.721], [-9.775, 6.928, 13.611], [-2.883, 5.56, 11.784], [-8.586, 5.56, 11.784], [2.82, 5.56, 11.784], [0.031, 8.416, 11.784], [-5.672, 8.416, 11.784], [0.031, 2.703, 11.784], [-2.467, 2.931, 11.784], [-2.467, 8.644, 11.784], [-8.171, 8.644, 11.784], [5.319, 5.788, 11.784], [-0.384, 5.788, 11.784], [-6.088, 5.788, 11.784], [1.616, 6.95, 10.038], [-4.088, 6.95, 10.038], [-9.791, 6.95, 10.038], [-4.469, 4.093, 10.038], [-4.469, 9.806, 10.038], [1.234, 4.093, 10.038], [-2.848, 2.852, 9.778], [-2.848, 8.566, 9.778], [-8.551, 8.566, 9.778], [-5.708, 5.71, 9.778], [5.698, 5.71, 9.778], [-0.005, 5.71, 9.778], [-1.613, 4.468, 9.465], [-7.317, 4.468, 9.465], [4.09, 4.468, 9.465], [-1.24, 1.611, 9.466], [-1.24, 7.324, 9.466], [-6.943, 7.324, 9.466], [2.893, 5.846, 7.699], [-2.81, 5.846, 7.699], [-8.513, 5.846, 7.699], [-0.042, 2.99, 7.7], [-5.745, 2.99, 7.7], [-5.745, 8.704, 7.7], [-3.213, 2.801, 7.757], [-3.213, 8.514, 7.757], [2.49, 2.801, 7.757], [-5.343, 5.659, 7.757], [-11.046, 5.659, 7.757], [0.36, 5.659, 7.757], [-1.3, 1.556, 5.961], [-1.3, 7.27, 5.961], [-7.003, 7.27, 5.961], [-1.552, 4.413, 5.962], [-7.255, 4.413, 5.962], [4.151, 4.413, 5.962], [-5.652, 5.733, 5.772], [-11.356, 5.733, 5.772], [0.051, 5.733, 5.772], [-2.902, 2.876, 5.772], [-2.902, 8.59, 5.772], [2.801, 2.876, 5.772], [-4.503, 4.08, 5.502], [-4.503, 9.793, 5.502], [1.2, 4.08, 5.502], [1.652, 6.936, 5.5], [-4.052, 6.936, 5.5], [-9.755, 6.936, 5.5], [6.376, 8.87, 22.84], [5.272, 5.906, 21.961], [9.149, 8.875, 21.942], [5.172, 11.196, 21.92], [3.312, 8.36, 21.938], [7.968, 11.394, 22.872], [1.705, 10.516, 22.807], [0.551, 7.877, 22.915], [-0.126, 12.248, 21.965], [-1.404, 9.902, 22.812], [2.908, 13.381, 21.967], [-3.266, 12.242, 22.891], [-4.572, 9.514, 22.836], [6.269, 10.758, 24.802], [4.943, 7.791, 24.694], [9.663, 10.933, 24.726], [4.372, 12.762, 24.63], [3.566, 10.128, 24.55], [2.167, 7.625, 24.819], [1.529, 12.539, 24.628], [0.213, 9.667, 24.926], [-0.482, 14.373, 24.677], [-1.383, 11.85, 24.74], [-2.82, 9.278, 24.873], [8.108, 8.514, 24.783], [-4.679, 11.453, 24.83], [6.419, 8.776, 27.095], [5.103, 6.139, 27.095], [9.49, 9.215, 27.095], [4.664, 10.973, 27.095], [3.348, 8.336, 27.095], [7.735, 11.412, 27.095], [1.593, 10.534, 27.095], [0.277, 7.897, 27.095], [-0.162, 12.731, 27.095], [-1.478, 10.094, 27.095], [2.909, 13.17, 27.095], [-3.233, 12.291, 27.095], [-4.549, 9.655, 27.095], [6.272, 10.387, 29.408], [4.956, 7.75, 29.408], [9.344, 10.826, 29.408], [4.518, 12.584, 29.408], [3.202, 9.948, 29.408], [1.886, 7.311, 29.408], [1.447, 12.145, 29.408], [0.131, 9.508, 29.408], [-0.308, 14.342, 29.408], [-1.624, 11.706, 29.408], [-2.94, 9.069, 29.408], [8.027, 8.19, 29.408], [-4.695, 11.266, 29.408]]}, "structure_relaxed_by_DFT": {"cell_angstrom": [[5.703, 5.713, 0.0], [-11.406, 5.713, 0.0], [0.0, 0.0, 34.908]], "elements": ["Sr", "Sr", "Sr", "Sr", "Sr", "Sr", "O", "O", "O", "O", "O", "O", "O", "O", "O", "O", "O", "O", "Sn", "Sn", "Sn", "Sn", "Sn", "Sn", "O", "O", "O", "O", "O", "O", "Sr", "Sr", "Sr", "Sr", "Sr", "Sr", "O", "O", "O", "O", "O", "O", "O", "O", "O", "O", "O", "O", "Sn", "Sn", "Sn", "Sn", "Sn", "Sn", "O", "O", "O", "O", "O", "O", "Sr", "Sr", "Sr", "Sr", "Sr", "Sr", "O", "O", "O", "O", "O", "O", "O", "O", "O", "O", "O", "O", "Sn", "Sn", "Sn", "Sn", "Sn", "Sn", "O", "O", "O", "O", "O", "O", "Sr", "Sr", "Sr", "Sr", "Sr", "Sr", "O", "O", "O", "O", "O", "O", "O", "O", "O", "O", "O", "O", "Sn", "Sn", "Sn", "Sn", "Sn", "Sn", "O", "O", "O", "O", "O", "O", "Ti", "Ti", "Ti", "Ti", "Ti", "Ti", "Ti", "Ti", "Ti", "Ti", "Ti", "Ti", "Ti", "Ti", "Ti", "Ti", "Ti", "Ti", "Ti", "Ti", "Ti", "Ti", "Ti", "Ti", "Ti", "Ti", "Ti", "Ti", "Ti", "Ti", "Ti", "Ti", "Ti", "Ti", "Ti", "Ti", "Ti", "Ti", "Ti", "Ti", "Ti", "Ti", "Ti", "Ti", "Ti", "Ti", "Ti", "Ti", "Ti", "Ti", "Ti", "Ti"], "positions_angstrom": [[-2.926, 5.603, 19.582], [-8.503, 5.864, 19.756], [2.84, 5.708, 19.645], [-0.066, 8.44, 19.746], [-5.649, 8.714, 19.582], [0.022, 2.881, 19.673], [-2.508, 2.798, 19.966], [-2.681, 8.111, 20.029], [-8.13, 8.776, 19.953], [5.364, 5.858, 19.983], [-0.437, 5.602, 19.951], [-5.897, 6.223, 20.024], [1.433, 7.099, 18.161], [-4.238, 7.128, 17.869], [-9.916, 7.18, 18.184], [-4.394, 4.214, 18.199], [-4.23, 10.071, 18.189], [1.381, 4.277, 18.102], [-2.889, 2.856, 17.86], [-2.839, 8.588, 17.919], [-8.534, 8.635, 17.838], [-5.718, 5.76, 17.909], [-5.666, 11.508, 17.861], [-0.032, 5.716, 17.847], [-1.553, 4.376, 17.596], [-7.165, 4.354, 18.094], [4.284, 4.378, 17.618], [-1.366, 1.526, 17.597], [-1.355, 7.232, 17.599], [-7.095, 7.224, 17.595], [2.87, 5.828, 15.785], [-2.878, 5.838, 15.788], [-8.506, 5.824, 15.795], [-0.028, 2.988, 15.783], [-5.746, 2.948, 15.813], [-5.664, 8.698, 15.786], [-3.25, 2.796, 15.846], [-3.079, 8.726, 15.875], [2.485, 2.839, 15.837], [-5.476, 5.53, 15.875], [-11.01, 5.687, 15.85], [0.352, 5.664, 15.837], [-1.249, 1.603, 14.119], [-1.253, 7.317, 14.113], [-6.93, 7.332, 14.129], [-1.618, 4.459, 14.123], [-7.34, 4.496, 14.032], [4.102, 4.467, 14.12], [-5.721, 5.7, 13.803], [0.001, -0.001, 13.801], [-0.011, 5.704, 13.797], [-2.855, 2.848, 13.8], [-2.838, 8.583, 13.801], [2.864, 2.854, 13.8], [-4.478, 4.086, 13.565], [-4.497, 9.775, 13.574], [1.223, 4.077, 13.564], [1.621, 6.933, 13.566], [-4.074, 6.936, 13.682], [-9.766, 6.931, 13.576], [-2.883, 5.56, 11.784], [-8.586, 5.56, 11.784], [2.82, 5.56, 11.784], [0.031, 8.416, 11.784], [-5.672, 8.416, 11.784], [0.031, 2.703, 11.784], [-2.467, 2.931, 11.784], [-2.467, 8.644, 11.784], [-8.171, 8.644, 11.784], [5.319, 5.788, 11.784], [-0.384, 5.788, 11.784], [-6.088, 5.788, 11.784], [1.616, 6.95, 10.038], [-4.088, 6.95, 10.038], [-9.791, 6.95, 10.038], [-4.469, 4.093, 10.038], [-4.469, 9.806, 10.038], [1.234, 4.093, 10.038], [-2.848, 2.852, 9.778], [-2.848, 8.566, 9.778], [-8.551, 8.566, 9.778], [-5.708, 5.71, 9.778], [5.698, 5.71, 9.778], [-0.005, 5.71, 9.778], [-1.613, 4.468, 9.465], [-7.317, 4.468, 9.465], [4.09, 4.468, 9.465], [-1.24, 1.611, 9.466], [-1.24, 7.324, 9.466], [-6.943, 7.324, 9.466], [2.893, 5.846, 7.699], [-2.81, 5.846, 7.699], [-8.513, 5.846, 7.699], [-0.042, 2.99, 7.7], [-5.745, 2.99, 7.7], [-5.745, 8.704, 7.7], [-3.213, 2.801, 7.757], [-3.213, 8.514, 7.757], [2.49, 2.801, 7.757], [-5.343, 5.659, 7.757], [-11.046, 5.659, 7.757], [0.36, 5.659, 7.757], [-1.3, 1.556, 5.961], [-1.3, 7.27, 5.961], [-7.003, 7.27, 5.961], [-1.552, 4.413, 5.962], [-7.255, 4.413, 5.962], [4.151, 4.413, 5.962], [-5.652, 5.733, 5.772], [-11.356, 5.733, 5.772], [0.051, 5.733, 5.772], [-2.902, 2.876, 5.772], [-2.902, 8.59, 5.772], [2.801, 2.876, 5.772], [-4.503, 4.08, 5.502], [-4.503, 9.793, 5.502], [1.2, 4.08, 5.502], [1.652, 6.936, 5.5], [-4.052, 6.936, 5.5], [-9.755, 6.936, 5.5], [6.456, 8.857, 22.785], [5.287, 5.963, 21.922], [9.135, 8.877, 21.887], [5.13, 11.206, 21.902], [3.228, 8.361, 21.896], [7.872, 11.406, 22.75], [1.683, 10.53, 22.768], [0.46, 7.95, 22.847], [-0.141, 12.312, 21.926], [-1.411, 10.007, 22.691], [2.942, 13.438, 21.948], [-3.286, 12.229, 22.831], [-4.544, 9.608, 22.778], [6.262, 10.737, 24.733], [4.926, 7.811, 24.636], [9.636, 10.948, 24.644], [4.39, 12.715, 24.634], [3.518, 10.122, 24.57], [2.165, 7.615, 24.715], [1.542, 12.51, 24.629], [0.182, 9.695, 24.854], [-0.423, 14.399, 24.635], [-1.368, 11.902, 24.664], [-2.792, 9.264, 24.778], [8.156, 8.501, 24.734], [-4.719, 11.475, 24.776], [6.43, 8.729, 27.02], [5.114, 6.092, 27.02], [9.501, 9.169, 27.02], [4.675, 10.926, 27.02], [3.359, 8.29, 27.02], [7.746, 11.366, 27.02], [1.604, 10.487, 27.02], [0.288, 7.85, 27.02], [-0.15, 12.684, 27.02], [-1.467, 10.048, 27.02], [2.92, 13.124, 27.02], [-3.222, 12.245, 27.02], [-4.538, 9.608, 27.02], [6.284, 10.34, 29.333], [4.968, 7.704, 29.333], [9.355, 10.78, 29.333], [4.529, 12.538, 29.333], [3.213, 9.901, 29.333], [1.897, 7.264, 29.333], [1.458, 12.098, 29.333], [0.142, 9.462, 29.333], [-0.297, 14.296, 29.333], [-1.613, 11.659, 29.333], [-2.929, 9.022, 29.333], [8.039, 8.143, 29.333], [-4.684, 11.22, 29.333]]}, "notes_on_the_results": {"known_limit": "The size of a negative barrier is unsure. Such a value says only that this method finds no barrier, with r²SCAN+rVV10's Fermi level above even HSE06's bulk conduction edge. On this face the value doesn't converge with the slab's thickness, as the ceramic's edge slopes right through the slab, perhaps because the film charges its tin-ended far face. ", "warnings": ["By PET-MAD's energies of known phases, these two would react, by 0.82 eV an atom. This is their contact before any new phase has grown."]}, "run_times": ["search of a film's placings with PET-MAD (172 atoms): 126 s on 16 vCPUs (Intel Xeon).", "r²SCAN+rVV10 relaxation of a slab, 5 runs (52 to 172 atoms): 190 to 914 s each on 16 vCPUs (AMD EPYC, Intel Xeon).", "r²SCAN+rVV10 levels of a slab (172 atoms): 221 s on 16 vCPUs (Intel Xeon)."]}